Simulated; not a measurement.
{"formula": "YAgAu2", "space_group": "Pmmn", "property": "Mössbauer parameters", "of": {"nucleus": "197Au"}, "method": {"name": "r²SCAN", "program": "dft", "known_error": "Those of linear gold(I) were 11 to 38% too small, and those of square-planar gold(III) up to 1.9 mm/s off, most of all where the measured one is near zero."}, "notes": ["Spin–orbit coupling is left out, which can move the gradients at and beside Au. In our tests it moved some heavy elements' by next to nothing, and Bi's in Bi₂Se₃ by over half.", "The line was fitted to shifts from −1.47 to +2.45 mm/s, so one outside that range may be further off."], "values": {"sites": {"Au": {"isomer_shift_mm_per_s": null, "quadrupole_splitting_mm_per_s": 0.4, "Vzz_1e21_V_per_m2": 3.72, "asymmetry": 0.27, "Vzz_axis": "towards a neighbouring Au"}}}, "structure": {"origin_choice": 2, "cell": {"a": 4.949, "b": 6.436, "c": 5.025}, "sites": [["Y", "2a", 0.25, 0.25, 0.1778], ["Ag", "2b", 0.25, 0.75, 0.198], ["Au", "4e", 0.25, 0.5058, 0.6832]], "relaxed_in": "r²SCAN", "starting_structure": "a calculated one from the Open Quantum Materials Database"}, "ground_state": {"method": "r²SCAN", "program": "dft", "energy_above_hull_meV_per_atom": 39, "magnetic_order": "none"}, "notes_on_the_results": {"notes": ["The parameters are for atoms at rest. Velocities are for the γ ray of 77.3 keV. The splitting has the sign of eQVzz, for the ground level's tabulated quadrupole moment Q of +547 mb (Stone, IAEA, INDC(NDS)-0833, 2021).", "At Au the isomer shift comes out as +4.96 mm/s.", "At Au, a coarser mesh of k-points changes the quadrupole splitting by 0.05 mm/s.", "By Löwdin's projections in the DFT code, Au's d orbitals hold 9.68 electrons, and dxy + dx²−y² − (dxz + dyz)/2 − dz² is −0.02, with z along the axis of Vzz. These counts move charge from anions to cations, so they compare only between sites with like neighbours, and to about 0.03 electron. A positive imbalance makes Vzz more positive, but uneven p orbitals, which aren't counted, often outweigh it.", "The isomer shift is against a source in Pt, from the density at the nucleus by a straight line that is fitted to the measured shifts of 12 sites. It misses those by nearly a fifth of their range, so the shift isn't given as a value."]}, "run_times": {"this_property": ["r²SCAN single point with electric field gradients (8 atoms, 2,376 k-points): 1.9 min on 4 vCPUs (Intel Xeon).", "r²SCAN single point with electric field gradients on a coarser k-mesh as a check (8 atoms, 1,134 k-points): 72 s on 4 vCPUs (Intel Xeon).", "r²SCAN single point (8 atoms, 588 k-points): 31 s on 4 vCPUs (AMD EPYC).", "Together these used 15 vCPU-minutes."]}}